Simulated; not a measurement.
{"material": "amorphous Ge₃₄Sb₃₀Te₃₆", "family": "selector and phase-change alloys", "design": {"base": "Ge", "second": "Te", "second_percent": 36, "third": "Sb", "third_percent": 30, "fourth": null, "fourth_percent": 0}, "nominal_atomic_percent": {"Ge": 34.0, "Sb": 30.0, "Te": 36.0}, "method": "One cell of this glass, which learned potentials quenched from the melt and DFT then relaxed. One cell's values scatter about the glass's. The melts were cooled under a load, which was chosen to bring six trial glasses near their measured densities. So fast a quench leaves more disorder than a real glass has, and the composition may really crystallise or unmix. VASP then calculated the cells in r²SCAN+rVV10 at one k-point, without spin. A cell counts as relaxed if no force is over 0.15 eV/Å. A learned potential proposes how the ions follow a strain or a field, and directions in which it slides are pinned. That can leave one cell's modulus a fifth too high. The moduli are Voigt's averages, an upper bound. Neighbours are counted within 0.4 Å of the sum of their covalent radii but not across four-membered rings, and their means are over the atoms. The mean bond length averages each kind of bond's median. The formation energy is from the elements' crystals and molecules, whose runs had their own cutoff and k-meshes, with no correction. The electrons' responses are plain r²SCAN's. The spectrum is of independent electrons on a finer mesh, with the empty bands raised by HSE06's shift. Tauc's line is fitted where α is 100,000 to 400,000 per cm. The index is at 1550 nm, from that spectrum alone. The index leaves out the defects' absorption, below the Tauc gap or under 0.25 eV in r²SCAN. A nearly gapless cell's index can be a fifth from the others'.", "check_against_measurements": {"summary": "Against measurements on chalcogenide films and glasses, this method's mean error, and its root-mean-square error in a change, were: density 3% low and 4% (32 cases, and 1 with no value); Young's modulus 14% low and 20% (32 cases); index 7% high and 11% (18 cases); dielectric constant κ 4% high and 24% (8 cases, and 2 with no value); Tauc gap 22% low and 29% (27 cases). Over amorphous materials of all sorts, they were 1% high and 2% for 50 bond lengths, and 1% high and 13% for 53 coordination numbers. Between like materials the Tauc gap did no better than predicting no change. There were too few cases to judge dielectric constant κ. No formation energy or thermal conductivity was compared.", "properties": {"density": {"bar": "met", "least_change_taken_as_resolved": "10%"}, "Young's modulus": {"bar": "missed, with an error in a change of 20%, against a bar of 13% and 44% for predicting no change", "least_change_taken_as_resolved": "22%"}, "refractive index": {"bar": "missed, with an error in a change of 11%, against a bar of 3.5% and 22% for predicting no change", "least_change_taken_as_resolved": "13%"}, "mean bond length": {"bar": "missed, with an error in a change of 2.7% among films, against a bar of 2% and 22% for predicting no change", "least_change_taken_as_resolved": "4%"}, "mean coordination number": {"bar": "missed, with an error in a change of 13% (15% among films), against a bar of 10% and 69% for predicting no change", "least_change_taken_as_resolved": "17%"}}, "failed": {"Tauc gap, between like materials": "an error in a change of 29%, against a bar of 9% and 24% for predicting no change"}}, "atoms_in_the_cell": {"Ge": 34, "Sb": 30, "Te": 36}, "density_g_per_cm3": 5.715, "youngs_modulus_gpa": 31.107, "mean_coordination": 3.04, "mean_bond_length_angstrom": 2.731, "formation_energy_ev_per_atom": 0.085, "refractive_index": 5.091, "tauc_gap_ev": 0.348, "bulk_modulus_gpa": 22.942, "shear_modulus_gpa": 12.208, "hse06_gap_between_levels_at_gamma_ev": 0.307, "failures": ["It gave no response to a field. Its gap in r²SCAN is under 0.25 eV, which is too narrow for a finite field."], "structure_from_the_learned_potential": {"cubic_cell_side_angstrom": 14.572, "positions_angstrom": {"Ge": [[12.228, 5.355, 11.372], [8.544, 1.513, 10.673], [10.259, 8.418, 6.514], [11.654, 13.87, 2.64], [9.577, 3.639, 13.918], [14.121, 14.229, 9.693], [11.082, 6.198, 5.666], [6.121, 6.649, 5.374], [9.715, 5.024, 11.891], [11.345, 3.145, 3.572], [7.421, 5.39, 3.65], [6.295, 11.779, 11.269], [8.568, 9.565, 5.139], [13.352, 4.386, 2.866], [7.587, 0.742, 12.805], [0.088, 1.014, 4.433], [10.683, 1.416, 1.946], [12.945, 5.633, 0.673], [4.389, 8.915, 13.498], [6.174, 9.12, 5.153], [0.366, 12.418, 11.278], [9.51, 4.466, 4.691], [1.977, 11.531, 8.624], [8.071, 3.879, 10.459], [7.376, 6.809, 1.542], [10.461, 10.352, 11.542], [5.152, 3.527, 8.047], [11.154, 12.629, 12.112], [11.658, 13.755, 9.988], [7.488, 4.321, 8.153], [2.831, 12.446, 11.945], [14.124, 13.944, 2.672], [5.404, 13.4, 6.525], [1.244, 13.622, 0.737]], "Sb": [[9.594, 7.557, 8.933], [12.178, 9.011, 10.002], [0.667, 9.622, 1.317], [4.376, 5.893, 9.46], [5.502, 3.503, 3.431], [13.715, 6.089, 4.929], [11.147, 11.612, 1.403], [5.143, 14.198, 12.565], [6.865, 6.866, 7.967], [8.34, 12.222, 4.78], [5.414, 12.767, 0.519], [1.691, 0.206, 6.482], [3.607, 1.791, 13.982], [2.709, 10.15, 6.385], [14.078, 4.368, 7.37], [12.059, 10.407, 3.84], [1.695, 5.93, 0.984], [2.321, 7.883, 3.046], [4.832, 8.038, 1.582], [11.357, 1.639, 13.896], [0.335, 6.69, 8.954], [8.743, 2.647, 6.545], [11.998, 10.28, 7.3], [9.725, 12.746, 8.308], [7.187, 2.667, 0.065], [1.833, 2.449, 9.863], [4.717, 1.846, 10.105], [8.315, 11.428, 2.004], [5.964, 1.976, 5.87], [9.989, 8.716, 13.607]], "Te": [[3.511, 0.299, 1.836], [7.553, 14.487, 8.889], [11.086, 1.689, 10.303], [3.091, 11.187, 14.409], [0.037, 11.632, 3.864], [1.465, 7.935, 13.589], [5.278, 10.566, 3.198], [0.376, 9.949, 10.332], [14.342, 12.823, 7.416], [13.333, 3.774, 13.341], [8.105, 1.055, 2.281], [3.816, 13.827, 8.732], [10.863, 13.426, 5.133], [4.028, 10.39, 10.648], [6.851, 10.468, 13.566], [1.85, 5.038, 10.998], [12.996, 8.141, 2.352], [13.395, 12.226, 13.446], [5.836, 4.117, 11.789], [8.465, 10.547, 9.835], [4.368, 5.289, 0.456], [14.238, 8.791, 6.569], [3.211, 12.929, 4.903], [2.728, 7.284, 7.536], [10.279, 5.355, 1.173], [2.237, 3.358, 7.191], [9.357, 13.623, 13.81], [0.986, 3.007, 2.973], [1.081, 0.793, 13.277], [11.151, 5.241, 8.123], [12.483, 1.854, 5.662], [12.503, 7.607, 12.855], [9.07, 8.689, 2.685], [5.444, 10.403, 7.303], [8.12, 7.053, 12.342], [3.87, 5.393, 4.783]]}}, "structure_relaxed_by_dft": {"cubic_cell_side_angstrom": 14.603, "positions_angstrom": {"Ge": [[12.261, 5.298, 11.388], [8.6, 1.538, 10.68], [10.315, 8.433, 6.449], [11.696, 13.848, 2.575], [9.591, 3.583, 13.907], [14.154, 14.297, 9.648], [11.077, 6.19, 5.576], [6.224, 6.612, 5.389], [9.731, 5.024, 11.896], [11.333, 3.057, 3.592], [7.416, 5.299, 3.628], [6.323, 11.824, 11.255], [8.603, 9.58, 5.104], [13.314, 4.35, 2.865], [7.625, 0.689, 12.781], [0.07, 1.034, 4.472], [10.708, 1.37, 1.923], [12.907, 5.686, 0.669], [4.392, 8.799, 13.627], [6.21, 9.089, 5.172], [0.338, 12.435, 11.228], [9.5, 4.39, 4.689], [2.129, 11.822, 8.767], [8.027, 3.899, 10.492], [7.243, 6.735, 1.545], [10.488, 10.379, 11.54], [4.966, 3.718, 8.327], [11.159, 12.673, 12.053], [11.689, 13.795, 9.933], [7.374, 4.302, 8.195], [2.778, 12.43, 12.074], [14.172, 13.966, 2.697], [5.595, 13.917, 6.443], [1.193, 13.618, 0.685]], "Sb": [[9.563, 7.541, 8.831], [12.241, 9.04, 9.986], [0.634, 9.64, 1.25], [4.311, 6.129, 9.903], [5.399, 3.489, 3.396], [13.753, 6.084, 4.865], [11.215, 11.545, 1.398], [5.166, 14.137, 12.569], [6.82, 6.86, 8.024], [8.34, 12.237, 4.723], [5.56, 12.635, 0.466], [1.733, 0.275, 6.52], [3.684, 1.723, 14.024], [2.905, 10.48, 6.492], [14.162, 4.433, 7.382], [12.12, 10.426, 3.905], [1.619, 5.88, 0.977], [2.18, 7.887, 3.025], [4.773, 8.028, 1.691], [11.452, 1.636, 13.912], [0.273, 6.855, 8.834], [8.628, 2.591, 6.546], [12.066, 10.32, 7.299], [9.726, 12.7, 8.301], [7.212, 2.571, 0.06], [1.726, 2.5, 9.939], [4.574, 1.925, 10.316], [8.39, 11.367, 1.98], [5.827, 2.115, 5.96], [10.063, 8.696, 13.635]], "Te": [[3.514, 0.217, 1.807], [7.611, 14.461, 8.919], [11.148, 1.716, 10.227], [3.132, 11.121, 14.495], [0.088, 11.614, 3.84], [1.492, 7.931, 13.597], [5.217, 10.523, 3.222], [0.313, 9.968, 10.344], [14.383, 12.914, 7.352], [13.397, 3.787, 13.395], [8.129, 0.905, 2.248], [3.993, 13.978, 8.697], [10.899, 13.389, 5.075], [4.005, 10.498, 10.689], [6.903, 10.483, 13.539], [1.877, 5.084, 11.108], [13.003, 8.143, 2.371], [13.373, 12.21, 13.418], [5.859, 4.163, 11.966], [8.512, 10.437, 9.758], [4.296, 5.175, 0.57], [14.357, 8.86, 6.614], [3.361, 13.088, 4.946], [2.833, 7.428, 7.72], [10.253, 5.354, 1.118], [2.322, 3.421, 7.237], [9.466, 13.715, 13.849], [0.93, 2.955, 2.898], [1.114, 0.881, 13.292], [11.211, 5.277, 8.047], [12.453, 1.817, 5.69], [12.537, 7.59, 12.849], [9.031, 8.59, 2.644], [5.602, 10.438, 7.308], [8.135, 7.077, 12.384], [3.894, 5.436, 4.919]]}}, "run_times": ["melt and quench on a learned NEP in LAMMPS, and an anneal on PET-MAD-S 1.6, 6 runs (100 atoms): 895 to 1,491 s each on 4 vCPUs (AMD EPYC).", "r²SCAN+rVV10 relaxation in VASP, 6 runs (100 atoms): 461 to 1,887 s each on 16 vCPUs (AMD EPYC, Intel Xeon).", "r²SCAN response to a field in VASP, 2 runs (100 atoms): 1,739 to 1,795 s each on 16 vCPUs (AMD EPYC, Intel Xeon).", "r²SCAN+rVV10 force constants in VASP, 2 runs (100 atoms): 313 to 466 s each on 16 vCPUs (AMD EPYC).", "r²SCAN+rVV10 elastic constants in VASP, 6 runs (100 atoms): 513 to 1,128 s each on 16 vCPUs (AMD EPYC, Intel Xeon).", "HSE06 levels in VASP, 4 runs (100 atoms): 131 to 188 s each on 16 vCPUs (AMD EPYC).", "r²SCAN optical spectrum in VASP, 4 runs (100 atoms): 454 to 783 s each on 16 vCPUs (AMD EPYC, Intel Xeon).", "r²SCAN response to a field in VASP, with no result, 2 runs: 91 to 4,175 s each on 16 vCPUs (AMD EPYC).", "r²SCAN response to a field in VASP, with no result as it stopped with an error: 5,153 s on 16 vCPUs (Intel Xeon)."]}